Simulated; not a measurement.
{"title": "K dissolved in HfN", "series": ["Guests in HfN, on the Hf site", "K in conducting nitrides, on a metal's site"], "method": "Plane-wave PAW DFT in our DFT code, in a neutral periodic cell of the ideal crystal, of fixed size, at 0 K, with no zero-point energy or spin–orbit coupling. The learned potential PET-OMat-S 1.0 proposed starting structures, and gives none of the values. r²SCAN relaxed them with quicker settings: a 2×2×2 k-mesh, a smearing of 0.2 eV, coarser grids, larger cores for a host's late metals, and plane waves that fade out around 390 eV. r²SCAN's energies are single points at those structures, on a 6×6×6 mesh (interpolated from a coarser one) with that cutoff at 510 eV and a search for lower electronic and magnetic states, and are extrapolated from a smearing of 0.1 eV to none. PBEsol, RPBE and optB86b-vdW gave single points on the coarse mesh, with spin only where r²SCAN has moments and with those structures stretched to each one's own lattice, and take r²SCAN's correction for the mesh.", "definitions": "A solution energy is that of putting one guest atom in the crystal, and is positive where that costs energy. The guest comes from body-centred cubic K. A removed host atom goes to a reservoir at either of two limits. Each is where the host meets that pure element (hexagonal close-packed Hf; N₂ gas) or, if that comes first, where the other element's vacancies cost nothing. Each method has its own limits, which are named as in r²SCAN. These are outer bounds, which ignore antisites, the host's other compounds and any that the guest would form. A relaxation volume is by how much the defect would swell a free crystal, from the cell's pressure. The strain energy is roughly what that swelling would take off the solution energy, and hasn't been taken off. A route's highest saddle includes the making of any vacancy, and so is its activation energy in equilibrium, along its easiest direction. Routes and sites that aren't listed aren't compared, and may be lower.", "known_errors": "These solution energies haven't been checked against measurements. In compounds, activation energies were on average 51% off the measured ones, and 9 of 10 were too high. That misses our mark for the values. In tests, a final mesh 1.6 times as dense moved 9 solution energies by 0.03 eV on average (0.9% of their size, and 0.06 eV at most). Cells of twice the size moved 15 solution energies by 0.05 eV on average (1.4% of their size, and 0.19 eV at most). VASP in our DFT code's place moved 9 solution energies by 0.01 eV on average (0.3% of their size, and 0.03 eV at most).", "host": {"name": "HfN", "structure": "rock salt", "space_group": "Fm-3m (225)", "r²SCAN lattice constants, Å": [4.526, 4.526, 4.526], "r²SCAN bulk modulus, GPa": 282, "supercell": "128 sites, at least 12.8 Å from their images", "formation energy, eV per atom": {"r²SCAN": -1.88, "PBEsol": -1.88, "RPBE": -1.46, "optB86b-vdW": -1.88}, "r²SCAN mean Bader charges, e": {"Hf": 2.02, "N": -2.02}, "r²SCAN chemical potentials, in eV from the pure elements'": {"Hf-rich (where N vacancies cost nothing)": {"Hf": -0.43, "N": -3.33}, "N-rich (where Hf vacancies cost nothing)": {"Hf": -1.31, "N": -2.44}}}, "sites": {"on the Hf site": {"solution energy, eV": {"against pure Hf": {"r²SCAN": 3.66, "PBEsol": 4.21, "RPBE": 3.88, "optB86b-vdW": 3.84}, "Hf-rich (where N vacancies cost nothing)": {"r²SCAN": 3.24, "PBEsol": 3.86, "RPBE": 3.51, "optB86b-vdW": 3.52}, "N-rich (where Hf vacancies cost nothing)": {"r²SCAN": 2.35, "PBEsol": 1.97, "RPBE": 2.75, "optB86b-vdW": 1.86}}, "agreement": "r²SCAN, PBEsol, RPBE and optB86b-vdW put its value against pure Hf from 3.66 to 4.21 eV, a spread of 15% of r²SCAN's value.", "in r²SCAN": {"guest's nearest atoms' distances, Å": {"N": [2.42, 2.42, 2.42, 2.42, 2.42, 2.42]}, "guest's Bader charge, e": 0.59, "guest's Bader volume, Å³": 12.0, "guest's moment, μB": 0.0, "relaxation volume, Å³": 6.7, "those distances in the perfect crystal, Å": {"N": [2.26, 2.26, 2.26, 2.26, 2.26, 2.26]}, "guest's distance from the site, Å": 0.0, "largest move of a host atom, Å": 0.16, "strain energy of the fixed cell, eV": 0.03, "atoms around the guest (x y z from it, Å)": "N 0.00 0.00 2.42; N 2.42 0.00 0.00; N 0.00 -2.42 0.00; N -2.42 0.00 0.00; N 0.00 0.00 -2.42; N 0.00 2.42 0.00; Hf -2.25 0.00 2.25; Hf 2.25 0.00 -2.25; Hf 0.00 2.25 -2.25; Hf -2.25 2.25 0.00; Hf 0.00 -2.25 2.25; Hf -2.25 0.00 -2.26; Hf 2.26 -2.25 0.00; Hf -2.26 -2.25 0.00; Hf 2.26 2.25 0.00; Hf 2.25 0.00 2.26; Hf 0.00 -2.26 -2.25; Hf 0.00 2.26 2.25"}}}, "compared": {"Hf-rich (where N vacancies cost nothing)": {"each route's highest saddle over the guest on its lowest site, eV": {"by Hf vacancies": {"r²SCAN": 5.33, "PBEsol": 6.4, "RPBE": 4.93, "optB86b-vdW": 6.1}}}, "N-rich (where Hf vacancies cost nothing)": {"each route's highest saddle over the guest on its lowest site, or in a pair with a vacancy where that lies lower, eV": {"by Hf vacancies": {"r²SCAN": 4.45, "PBEsol": 4.53, "RPBE": 4.2, "optB86b-vdW": 4.46}}, "such a pair's depth under the lowest site, with its vacancy paid for and with no clusters, eV": {"on Hf sites": {"r²SCAN": 0.0, "PBEsol": 0.03, "RPBE": 0.03, "optB86b-vdW": 0.03}}}}, "run_times": ["r²SCAN relaxation of the perfect supercell, in our DFT code (128 atoms): 129 s on 16 vCPUs (AMD EPYC).", "r²SCAN single points at the full cutoff, on the fine mesh with a search for lower electronic states, and on the coarse mesh, in our DFT code, 2 runs (128 atoms): 49 to 50 s each on one H100.", "single points in PBEsol, RPBE, optB86b-vdW, in our DFT code (128 atoms): 206 s on 8 vCPUs (AMD EPYC).", "relaxations of a reference crystal or molecule in each functional, in our DFT code, 8 runs (2 atoms): 7 to 22 s each on 8 vCPUs (AMD EPYC).", "a search for single sites' forms with the learned potential PET-OMat-S 1.0, which only proposes structures (128 atoms): 37 s on 4 vCPUs (AMD EPYC).", "r²SCAN relaxations of one site, in our DFT code (128 atoms): 179 s on 8 vCPUs (Intel Xeon 6975P-C).", "single points in PBEsol, RPBE, optB86b-vdW, in our DFT code (128 atoms): 20 s on one H100."]}